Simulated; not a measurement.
{"formula": "BiWSbO6", "space_group": "C2", "property": "Bader charges", "method": {"name": "r²SCAN, with Bader's analysis of the density", "program": "our DFT code", "known_error": "In our tests on over 100 crystals, our DFT code's and VASP's mean charges of an element differed by 0.01 e in the median, and by about 0.3 e at most, in perchlorates, where our DFT code's match a calculation with all the electrons."}, "notes": ["Sites are numbered by element in the order of the structure's list, and are given only where an element's atoms differ by 0.05 e or more.", "A Bader charge is not an oxidation state: in a salt it's usually smaller, and in an alloy it also counts how the atoms share the space.", "Our own script averages the atoms' charges, and gives any maximum of the density on a bond between two like atoms of a non-metal or metalloid to those atoms.", "The values leave out spin–orbit coupling.", "The remaining notes are on the crystal's structure and ground state.", "With spin–orbit coupling a gap in r²SCAN is usually too narrow, so it needn't be nearer the real one than the gap without."], "values": {"mean_charges_e": {"Bi": 2.02, "W": 3.11, "Sb": 2.0, "O": -1.19}, "charges_of_unlike_sites_e": {"O1": -1.14, "O2": -1.1, "O3": -1.21, "O4": -1.16, "O5": -1.26, "O6": -1.26}, "mean_basin_volumes_Å3": {"Bi": 19.0, "W": 9.1, "Sb": 18.4, "O": 13.4}}, "structure": {"cell": {"a": 16.363, "b": 5.648, "c": 5.505, "beta": 90.09}, "sites": [["Bi", "4c", 0.1756, 0, 0.0138], ["W", "2a", 0, 0.5661, 0], ["W", "2b", 0, 0.07, 0.5], ["Sb", "4c", 0.1727, 0.4658, 0.4877], ["O", "4c", 0.0089, 0.3619, 0.7523], ["O", "4c", 0.0082, 0.8689, 0.7466], ["O", "4c", 0.1128, 0.1397, 0.4663], ["O", "4c", 0.1099, 0.6403, 0.0331], ["O", "4c", 0.2447, 0.3163, 0.239], ["O", "4c", 0.2563, 0.8139, 0.2592]], "relaxed_in": "r²SCAN", "starting_structure": "a calculated one from the Materials Project"}, "ground_state": {"method": "r²SCAN", "program": "our DFT code", "energy_above_hull_meV_per_atom": 13, "magnetic_order": "none"}, "notes_on_the_results": {"notes": ["The remaining notes are on the crystal's structure and ground state.", "Without spin–orbit coupling, a wide gap in r²SCAN of an oxide of Bi is typically within about 10% of the measured edge of absorption."]}, "run_times": {"this_property": ["Our DFT code, r²SCAN single point with Bader charges (18 atoms, 192 k-points): 17 s on 16 vCPUs (AMD EPYC)."]}}